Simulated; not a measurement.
{"formula": "Ag6ZnAl", "space_group": "P4/mmm", "property": "electric field gradients and quadrupole couplings", "method": {"name": "r²SCAN", "program": "dft", "known_error": "In our tests on 74 crystals, 83 quadrupole couplings of various elements lay typically 10% from the measured ones, and within 25% four times in five, though small ones can be far off."}, "caution": "Some of these results are doubtful; see the notes after them.", "structure": {"cell": {"a": 4.05, "c": 8.089}, "sites": [["Ag", "1a", 0, 0, 0], ["Ag", "1b", 0, 0, 0.5], ["Ag", "4i", 0, 0.5, 0.2499], ["Zn", "1c", 0.5, 0.5, 0], ["Al", "1d", 0.5, 0.5, 0.5]], "relaxed_in": "r²SCAN", "starting_structure": "a calculated one from the Alexandria database"}, "values": {"sites": null}, "ground_state": {"method": "r²SCAN", "program": "dft", "energy_above_hull_meV_per_atom": 40, "magnetic_order": "none"}, "notes_on_the_results": {"notes": ["The gradients are for atoms at rest. Vzz is the tensor's principal value of largest size, in 10²¹ V/m², and η its asymmetry. C_Q is the size of eQVzz/h, for ²⁷Al, which has spin 5/2 and Q = +146.6 mb (Stone, IAEA, INDC(NDS)-0833, 2021). A site's number counts its element's sites in the structure's order. None is given as a value, since a gradient at Al didn't settle.", "The gradient at Al didn't settle, since its Vzz of about −0.14 changes by 0.04 on a coarser mesh of k-points.", "Vzz at other sites: Ag1 −3.04, Ag2 −3.46, Ag3 −3.32, Zn +0.31.", "At another element's site that isn't called unsure, a coarser mesh of k-points may change the gradient by up to a quarter, or by 0.04 × 10²¹ V/m² where it is small.", "The remaining notes are on the crystal's structure and ground state.", "Another structure of this formula, one from OQMD in space group P-6m2, lies 8 meV per atom below the crystal."]}, "run_times": {"this_property": ["r²SCAN single point with electric field gradients (8 atoms, 2,744 k-points): 14 s on 16 vCPUs (AMD EPYC).", "r²SCAN single point with electric field gradients (8 atoms, 1,440 k-points): 32 s on 4 vCPUs (AMD EPYC).", "Together these used 5.9 vCPU-minutes."]}}